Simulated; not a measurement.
{"material": "amorphous SiO₂/largely crystalline HfO₂ with an oxide layer of 50% Gd and 50% La, at 10.9×10¹⁴ cations/cm²", "family": "thinner and thicker dipole layers between amorphous silica and largely crystalline hafnia", "design": {"dopant": "Gd", "codopant": "La", "share": 50, "cations": 12}, "added_cations_1e14_per_cm2": {"Gd": 5.44, "La": 5.44}, "method": "Learned potentials made this structure. NEP89 quenched the two films, and PET-MAD relaxed them, and then, with every mass set to 25 u, melted the middle of the stack at 5000 K, held it at 3200 K for 4.5 ps, cooled it to 1400 K in 9 ps and then to 100 K, and relaxed it. r²SCAN in VASP at 420 eV (PAW, Γ point, dipole correction) then relaxed it for up to 12 steps, towards 0.12 eV/Å. Atoms tagged 0 stayed where the potentials put them, and those tagged 2 moved as one body. A threshold shift is the vacuum step of a blank, which is the same stack with a layer of HfO₂, less this stack's. The learned potential is poor for open 4f shells, so it melted Y in place of Gd, and only the DFT relaxation tells the two apart. There Gd is trivalent, with its 4f electrons held in the core, so their levels are left out of the gap. Our DFT code has no PAW file of Eu, Gd or Yb with 4f in the core, so VASP calculated these cells. The undoped ones are our DFT code's. The blank's layer has as many cations as this one. What HSE06 adds to the blank is taken from a blank with eight. No cell was tested for whether bonds still join the silica to the hafnia.", "check_against_measurements": "At this dose the method failed its check. With La, Al and Y, mean shifts from the blank were 0.37 V off, where predicting no shift gives 0.29, though the three came out in the measured order. From the stack with no layer, which wasn't the check's zero, they were 0.20 V off. The measured values were interpolated or scaled from other doses, and the other elements and quantities are unchecked at this one. Measured with Gd alone, in other stacks: about −0.35 V from a cap of unknown dose, though +0.11 V without the gate's silicon overlayer (Caraveo-Frescas et al., Applied Physics Letters, 2012). Measured with La alone, in other stacks: −55 mV for each 10¹⁴/cm² (Suarez-Segovia et al., IEEE Electron Device Letters), and −0.35 V from a cap of unknown dose (Sato et al., VLSI Symposium 2008).", "limits": "There is no silicon channel, gate metal or fixed charge, and the layer was put at the interface by hand. The potentials have no explicit long-range electrostatics. PET-MAD's energies favour large dipoles more than r²SCAN's do, so it probably exaggerates differences between layers. The slab's free faces can set its gap. The melt's height is fixed by an assumed volume for each oxide, which the added thickness mostly repeats.", "note": "This is one small glass. Its step scatters from glass to glass by 0.6 to 1.2 V, depending on the layer, so only the mean of many is a prediction. A state's shares are of its weight inside VASP's PAW spheres, and another division would give other shares.", "zero_of_the_shifts": "The blank only adds HfO₂ to HfO₂, which should shift nothing, yet its vacuum step lies 0.41 ± 0.05 V from that of the stack with no layer, for an unknown cause. So the zero of these shifts is unsure by about that much, and those from the blank were mostly more negative than the measured ones.", "threshold_shift_of_all_cells_V": {"mean": -0.717, "standard_error": 0.077, "cells": 127, "mean_from_the_stack_with_no_layer": -0.307}, "r2SCAN": {"vacuum_step_hafnia_less_silica_eV": -0.231, "slab_gap_eV": 3.902, "highest_filled_state_shares": {"Si": 0.0, "O": 0.94, "Hf": 0.06, "Gd": 0.0, "La": 0.0}, "lowest_empty_state_shares": {"Si": 0.0, "O": 0.07, "Hf": 0.02, "Gd": 0.01, "La": 0.89}, "threshold_shift_V": -1.494, "largest_force_left_eV_per_angstrom": 0.182, "dopants": {"Gd": {"effective_coordination_number": 5.29, "oxygen_bond_angstrom": 2.32, "share_of_its_oxygens_on_Si": 0.43, "share_of_its_oxygens_on_Hf": 0.61}, "La": {"effective_coordination_number": 5.32, "oxygen_bond_angstrom": 2.425, "share_of_its_oxygens_on_Si": 0.55, "share_of_its_oxygens_on_Hf": 0.48}}, "Si_O_Si_bridges": 36, "oxygens_on_one_Si": 24, "O_O_bonds": 0}, "structure_from_the_learned_potentials": {"cell_angstrom": [10.5, 10.5, 31.0], "elements": "Si Si O O O O Si Si O Si Si Si O O Si O O O O O Si Si Si O Si Si O O Si Si O Si O O O O O Si Si O O O O O O O O O O O Si O Si O O O Si O O O Si O O O O O O O O Si Si O O O O O O O O Hf Hf O Hf Hf O O Hf O O Hf Hf O O O Hf O O O O O O O Hf O O Hf Hf Hf Hf O O Hf Hf O O O Hf Hf O O O O O O Hf O O Hf Hf O O O O Hf O O Hf O O O Hf O Hf O O Gd O O O Gd O O La O Gd La Gd O O O La La O Gd O Gd O O O O La O La O", "tags": "010100010111011111010101011000001110111100011011101101011010000110011010122222112222222112211212121211111112222112212221112122121212211111221111111111111111111111111111111111", "positions_angstrom": [[0.085, 1.847, 6.416], [1.07, 8.171, 9.48], [5.733, 1.923, 9.078], [0.838, 5.724, 16.319], [9.48, 2.924, 5.784], [9.494, 8.159, 6.356], [8.336, 3.964, 6.411], [1.272, 8.03, 12.586], [6.788, 7.422, 6.126], [2.941, 2.082, 12.376], [5.751, 1.633, 10.702], [4.806, 8.25, 16.596], [6.843, 3.628, 5.837], [3.421, 6.234, 11.178], [4.733, 7.116, 11.178], [4.718, 8.832, 15.011], [8.359, 7.166, 11.222], [9.023, 5.068, 15.192], [8.656, 5.58, 6.307], [1.54, 9.652, 16.696], [0.212, 9.227, 6.707], [9.751, 6.121, 16.205], [4.4, 2.756, 8.683], [9.612, 7.759, 15.867], [8.275, 7.118, 6.788], [8.819, 7.711, 9.779], [1.418, 8.584, 11.01], [4.267, 8.167, 5.344], [3.259, 9.254, 6.094], [3.869, 7.798, 8.463], [1.657, 8.867, 5.983], [5.261, 3.991, 6.098], [8.627, 1.486, 9.747], [5.886, 3.71, 13.874], [2.554, 8.627, 13.49], [4.216, 2.88, 5.473], [4.794, 7.964, 9.78], [8.199, 0.161, 10.635], [7.394, 6.313, 12.203], [3.492, 3.435, 9.817], [1.594, 2.156, 5.866], [10.28, 0.24, 6.22], [2.362, 7.375, 8.891], [6.021, 6.151, 11.369], [0.104, 8.899, 13.282], [8.092, 7.309, 8.408], [8.05, 2.435, 13.586], [4.357, 1.554, 11.584], [6.563, 0.235, 10.879], [3.715, 9.208, 7.665], [7.088, 3.491, 12.818], [8.851, 0.221, 12.099], [5.203, 6.975, 6.023], [6.596, 2.802, 11.436], [8.313, 3.641, 7.992], [1.182, 6.423, 12.791], [8.095, 3.126, 18.37], [0.012, 2.103, 8.017], [10.344, 7.112, 9.642], [4.516, 6.73, 7.463], [3.172, 1.799, 6.144], [5.078, 5.465, 5.398], [3.427, 1.845, 7.754], [3.872, 6.409, 14.282], [10.147, 3.587, 10.044], [3.462, 0.288, 5.587], [4.916, 3.97, 7.71], [7.958, 4.79, 12.403], [8.646, 9.32, 9.856], [9.313, 2.744, 8.885], [4.003, 7.926, 13.811], [0.502, 9.185, 8.325], [0.213, 9.9, 21.425], [4.254, 4.25, 23.843], [1.777, 2.494, 25.601], [4.586, 5.999, 25.655], [9.836, 2.492, 25.655], [1.777, 5.997, 25.601], [4.913, 9.524, 17.631], [0.798, 1.885, 18.604], [3.143, 9.496, 24.128], [7.026, 9.498, 25.599], [5.731, 7.745, 25.229], [0.48, 4.242, 25.23], [4.254, 0.747, 23.844], [1.726, 7.747, 23.642], [0.479, 7.743, 25.229], [5.71, 3.205, 21.401], [9.688, 2.958, 17.891], [0.482, 0.743, 25.23], [8.394, 9.495, 24.127], [3.323, 4.431, 16.294], [2.902, 5.981, 22.037], [9.506, 0.744, 23.843], [10.036, 9.417, 17.286], [6.976, 7.743, 23.642], [8.711, 6.068, 17.494], [1.777, 9.495, 25.601], [7.644, 9.644, 21.854], [7.028, 5.998, 25.602], [0.929, 5.497, 19.853], [3.33, 9.856, 22.041], [1.818, 0.543, 21.438], [2.496, 3.08, 18.851], [8.533, 6.018, 22.002], [4.365, 6.569, 20.798], [7.348, 4.248, 21.515], [3.142, 5.999, 24.128], [5.729, 0.746, 25.23], [4.585, 9.496, 25.654], [7.024, 2.495, 25.599], [7.587, 7.516, 18.295], [3.443, 2.633, 17.018], [9.837, 5.993, 25.652], [1.726, 4.246, 23.645], [7.149, 0.823, 15.822], [8.393, 2.493, 24.129], [8.393, 5.994, 24.127], [4.583, 2.499, 25.656], [5.995, 5.876, 21.758], [8.39, 2.529, 21.993], [9.76, 0.096, 15.598], [9.504, 4.242, 23.844], [6.178, 7.058, 19.535], [3.143, 2.498, 24.127], [6.976, 0.745, 23.643], [10.055, 0.318, 18.711], [5.728, 4.247, 25.231], [2.542, 9.07, 18.35], [6.974, 4.247, 23.645], [4.618, 1.219, 16.155], [1.726, 0.748, 23.643], [9.504, 7.745, 23.84], [7.21, 7.56, 21.412], [1.648, 1.824, 16.728], [8.675, 7.85, 19.977], [6.208, 0.708, 17.565], [5.334, 8.446, 21.417], [4.255, 7.748, 23.841], [9.836, 9.493, 25.654], [5.468, 10.309, 21.957], [3.92, 4.844, 19.811], [4.393, 2.7, 20.162], [7.896, 9.378, 17.654], [3.427, 7.545, 17.054], [8.984, 0.732, 20.8], [4.838, 8.179, 12.432], [0.692, 8.236, 18.593], [5.23, 0.757, 20.351], [1.731, 4.185, 21.318], [3.013, 2.363, 21.762], [7.307, 7.015, 13.647], [0.371, 7.517, 20.883], [5.059, 2.357, 18.278], [2.34, 5.703, 18.188], [5.583, 1.186, 14.18], [2.052, 4.813, 10.558], [2.365, 3.644, 12.369], [7.631, 1.598, 18.842], [2.281, 0.314, 19.408], [10.141, 2.293, 12.11], [1.494, 0.358, 14.683], [7.847, 4.16, 19.56], [2.141, 5.109, 14.427], [2.955, 7.56, 19.646], [9.08, 2.337, 15.614], [1.686, 1.13, 12.064], [0.509, 2.105, 20.655], [6.114, 7.285, 16.673], [7.369, 3.425, 16.925], [8.599, 9.066, 14.106], [3.365, 1.815, 13.932], [6.713, 5.272, 15.545], [0.278, 2.43, 14.279]]}, "structure_after_r2SCAN": {"cell_angstrom": [10.5, 10.5, 31.0], "elements": "Si Si O O O O Si Si O Si Si Si O O Si O O O O O Si Si Si O Si Si O O Si Si O Si O O O O O Si Si O O O O O O O O O O O Si O Si O O O Si O O O Si O O O O O O O O Si Si O O O O O O O O Hf Hf O Hf Hf O O Hf O O Hf Hf O O O Hf O O O O O O O Hf O O Hf Hf Hf Hf O O Hf Hf O O O Hf Hf O O O O O O Hf O O Hf Hf O O O O Hf O O Hf O O O Hf O Hf O O Gd O O O Gd O O La O Gd La Gd O O O La La O Gd O Gd O O O O La O La O", "tags": "010100010111011111010101011000001110111100011011101101011010000110011010122222112222222112211212121211111112222112212221112122121212211111221111111111111111111111111111111111", "positions_angstrom": [[0.085, 1.847, 6.416], [1.07, 8.163, 9.459], [5.733, 1.923, 9.078], [0.942, 5.52, 16.174], [9.48, 2.924, 5.784], [9.494, 8.159, 6.356], [8.336, 3.964, 6.411], [1.327, 7.901, 12.509], [6.788, 7.422, 6.126], [3.037, 2.04, 12.335], [5.827, 1.636, 10.667], [4.957, 8.09, 16.442], [6.843, 3.628, 5.837], [3.566, 6.175, 11.06], [4.863, 7.07, 11.079], [4.801, 8.69, 14.886], [8.449, 7.25, 11.239], [9.157, 4.89, 15.0], [8.656, 5.58, 6.307], [1.724, 9.412, 16.536], [0.212, 9.227, 6.707], [9.855, 5.905, 16.066], [4.4, 2.756, 8.683], [9.711, 7.563, 15.838], [8.275, 7.118, 6.788], [8.849, 7.722, 9.755], [1.414, 8.57, 10.979], [4.267, 8.167, 5.344], [3.259, 9.254, 6.094], [3.869, 7.798, 8.463], [1.657, 8.867, 5.983], [5.261, 3.991, 6.098], [8.659, 1.467, 9.732], [6.062, 3.633, 13.749], [2.652, 8.466, 13.363], [4.216, 2.88, 5.473], [4.85, 7.986, 9.728], [8.254, 0.13, 10.612], [7.5, 6.285, 12.133], [3.475, 3.426, 9.796], [1.594, 2.156, 5.866], [10.28, 0.24, 6.22], [2.362, 7.375, 8.891], [6.172, 6.132, 11.222], [0.195, 8.732, 13.288], [8.092, 7.309, 8.408], [8.244, 2.388, 13.388], [4.458, 1.567, 11.559], [6.626, 0.235, 10.889], [3.715, 9.208, 7.665], [7.265, 3.459, 12.682], [8.956, 0.108, 12.048], [5.203, 6.975, 6.023], [6.701, 2.824, 11.308], [8.313, 3.641, 7.992], [1.28, 6.278, 12.559], [8.266, 2.892, 18.169], [0.012, 2.103, 8.017], [10.357, 7.089, 9.58], [4.516, 6.73, 7.463], [3.172, 1.799, 6.144], [5.078, 5.465, 5.398], [3.427, 1.845, 7.754], [3.961, 6.245, 14.132], [10.149, 3.584, 10.03], [3.462, 0.288, 5.587], [4.916, 3.97, 7.71], [8.1, 4.776, 12.261], [8.659, 9.329, 9.755], [9.313, 2.744, 8.885], [4.102, 7.771, 13.699], [0.502, 9.185, 8.325], [0.406, 9.63, 21.209], [4.395, 3.981, 23.595], [1.919, 2.226, 25.353], [4.728, 5.731, 25.407], [9.978, 2.224, 25.407], [1.919, 5.728, 25.354], [5.07, 9.358, 17.48], [0.982, 1.665, 18.429], [3.285, 9.228, 23.88], [7.168, 9.23, 25.351], [5.873, 7.477, 24.981], [0.621, 3.973, 24.982], [4.395, 0.479, 23.596], [1.868, 7.479, 23.394], [0.62, 7.475, 24.981], [5.884, 2.998, 21.118], [9.869, 2.735, 17.715], [0.624, 0.474, 24.983], [8.536, 9.227, 23.88], [3.495, 4.204, 16.149], [3.063, 5.761, 21.815], [9.648, 0.476, 23.595], [10.251, 9.209, 17.141], [7.118, 7.474, 23.394], [8.769, 5.796, 17.315], [1.919, 9.226, 25.353], [7.81, 9.355, 21.666], [7.169, 5.73, 25.354], [1.053, 5.278, 19.64], [3.485, 9.586, 21.809], [1.989, 0.293, 21.228], [2.684, 2.83, 18.667], [8.698, 5.775, 21.763], [4.536, 6.327, 20.595], [7.522, 4.0, 21.285], [3.284, 5.73, 23.88], [5.87, 0.477, 24.982], [4.727, 9.227, 25.407], [7.166, 2.226, 25.352], [7.762, 7.346, 18.09], [3.627, 2.389, 16.832], [9.978, 5.725, 25.405], [1.868, 3.978, 23.397], [7.335, 0.517, 15.492], [8.534, 2.224, 23.881], [8.535, 5.725, 23.88], [4.725, 2.231, 25.408], [6.177, 5.628, 21.494], [8.534, 2.275, 21.764], [9.963, -0.066, 15.501], [9.645, 3.973, 23.596], [6.355, 6.86, 19.297], [3.285, 2.23, 23.88], [7.118, 0.477, 23.396], [10.252, 0.107, 18.53], [5.87, 3.979, 24.983], [2.718, 8.847, 18.196], [7.115, 3.979, 23.397], [4.846, 1.02, 15.951], [1.868, 0.48, 23.395], [9.646, 7.476, 23.593], [7.374, 7.31, 21.176], [1.841, 1.583, 16.565], [8.843, 7.665, 19.752], [6.434, 0.462, 17.304], [5.504, 8.177, 21.21], [4.396, 7.479, 23.593], [9.978, 9.225, 25.406], [5.622, 10.026, 21.77], [4.057, 4.597, 19.639], [4.564, 2.413, 19.949], [8.028, 9.242, 17.467], [3.595, 7.353, 16.892], [9.129, 0.442, 20.584], [4.967, 8.097, 12.355], [0.884, 8.028, 18.438], [5.435, 0.508, 20.194], [1.936, 3.934, 21.067], [3.214, 2.07, 21.559], [7.354, 6.91, 13.607], [0.536, 7.252, 20.755], [5.228, 2.075, 18.083], [2.498, 5.51, 17.999], [5.729, 1.095, 13.962], [2.017, 4.867, 10.557], [2.399, 3.568, 12.297], [7.803, 1.359, 18.598], [2.474, 0.102, 19.211], [10.314, 2.156, 11.985], [1.655, 0.168, 14.552], [8.018, 3.936, 19.344], [2.262, 4.848, 14.322], [3.146, 7.327, 19.456], [9.265, 2.167, 15.436], [1.861, 1.004, 11.995], [0.702, 1.846, 20.46], [6.284, 7.16, 16.486], [7.511, 3.157, 16.728], [8.648, 8.942, 14.103], [3.476, 1.826, 13.896], [6.845, 5.107, 15.456], [0.483, 2.322, 14.128]]}, "run_times": ["melt and quench of 2 cells with the learned potential PET-MAD, 64 runs (174 atoms): 2,532 to 4,941 s each on 4 vCPUs (AMD EPYC, Intel Xeon).", "r²SCAN relaxation in VASP, 127 runs (174 atoms): 2,236 to 8,205 s each on 16 vCPUs (AMD EPYC, Intel Xeon).", "HSE06 single point in VASP, 4 runs (174 atoms): 1,864 to 2,504 s each on 16 vCPUs (AMD EPYC, Intel Xeon)."]}